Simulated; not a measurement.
{"formula": "Pb2As3O6Br", "space_group": "P2_1/m", "property": "Seebeck coefficient against doping and temperature", "of": {"carriers": "electrons"}, "method": {"name": "Boltzmann equation at a constant relaxation time, on r²SCAN's bands with spin–orbit coupling", "program": "The DFT code and BoltzTraP2 26.3.1", "known_error": "In our only tests with gaps over 1 eV in r²SCAN, on three oxides and TiCoSb, whose gaps reach 2.2 eV, it fell short of all 14 measured coefficients, typically by a third. Our checks add no k-points between the lines that a note describes, so a value can occasionally be off by several times what they show, above all where many bands cross near an edge, as in a supercell."}, "notes": ["Each mass is that of one parabolic band with as many electrons and the same conductivity or Seebeck coefficient.", "The values without an axis are for grains of all orientations side by side. In so low a symmetry the axes are the conductivity's principal ones, which are found anew at each doping and temperature.", "While one sign of carrier conducts, the coefficient depends on how the relaxation time changes with energy, and not on its length. The second set of values has scattering in proportion to the density of states, which in doped crystals missed measurements by more, nearly always falling short, and sometimes had the wrong sign.", "The highest power factor is sought among the dopings of 10¹⁷ to 10²¹ per cm³ that give the coefficient the carriers' own sign, and leave the Fermi level within 0.5 eV of the gap.", "Doping only moves the Fermi level in the static crystal's bands, which is crude at 10²¹ per cm³. Phonon drag and polarons are left out, and whether the crystal can be so doped or so heated isn't calculated.", "The remaining notes are on the crystal's structure and ground state.", "The gap in r²SCAN is typically 20 to 30% too narrow, by our tests.", "With spin–orbit coupling a gap in r²SCAN is usually too narrow, so it needn't be nearer the real one than the gap without."], "values": {"net_doping_per_cm3": [1e+18, 1e+19, 1e+20, 1e+21], "seebeck_coefficient_microvolt_per_K": {"300 K": [-583, -386, -198, -65], "600 K": [-678, -480, -285, -109], "900 K": [-725, -527, -329, -140]}, "seebeck_coefficient_with_scattering_by_density_of_states_microvolt_per_K": {"300 K": [-530, -332, -138, -12], "600 K": [-613, -415, -220, -53], "900 K": [-668, -469, -273, -91]}, "seebeck_coefficient_by_axis_microvolt_per_K": {"best conducting": {"300 K": [-597, -400, -213, -85], "600 K": [-699, -501, -305, -124], "900 K": [-738, -540, -342, -146]}, "second": {"300 K": [-566, -369, -177, -18], "600 K": [-642, -444, -248, -64], "900 K": [-693, -495, -298, -114]}, "third": {"300 K": [-571, -373, -180, -17], "600 K": [-650, -452, -256, -88], "900 K": [-709, -511, -315, -138]}}, "conductivity_over_relaxation_time_1e18_per_ohm_m_s": {"300 K": [0.017, 0.17, 1.6, 10], "600 K": [0.012, 0.12, 1.1, 8.5], "900 K": [0.0087, 0.087, 0.84, 6.8]}, "conductivity_over_relaxation_time_by_axis_1e18_per_ohm_m_s": {"best conducting": {"300 K": [0.027, 0.27, 2.7, 22], "600 K": [0.022, 0.22, 2.2, 18], "900 K": [0.018, 0.18, 1.7, 15]}, "second": {"300 K": [0.018, 0.18, 1.6, 7.1], "600 K": [0.01, 0.1, 0.94, 5.2], "900 K": [0.0063, 0.062, 0.6, 4.0]}, "third": {"300 K": [0.0054, 0.054, 0.51, 2.1], "600 K": [0.0032, 0.031, 0.29, 1.7], "900 K": [0.0021, 0.021, 0.2, 1.4]}}, "fermi_level_above_the_conduction_band_bottom_eV": {"300 K": [-0.12, -0.05, 0.01, 0.13], "600 K": [-0.29, -0.17, -0.05, 0.1], "900 K": [-0.5, -0.32, -0.14, 0.07]}, "conductivity_mass_in_electron_masses": {"300 K": [1.7, 1.7, 1.8, 2.7], "600 K": [2.4, 2.4, 2.5, 3.3], "900 K": [3.2, 3.3, 3.3, 4.2]}, "seebeck_mass_in_electron_masses": {"300 K": [2.0, 2.0, 2.0, 2.2], "600 K": [2.1, 2.1, 2.1, 2.0], "900 K": [2.0, 2.0, 2.0, 1.8]}, "highest_power_factor_over_relaxation_time_1e10_W_per_m_K2_s": {"300 K": 6.7, "600 K": 13, "900 K": 15}, "doping_at_that_power_factor_per_cm3": {"300 K": 2e+20, "600 K": 4e+20, "900 K": 5e+20}, "seebeck_coefficient_at_that_power_factor_microvolt_per_K": {"300 K": -142, "600 K": -176, "900 K": -189}, "gap_of_these_bands_eV": 3.41}, "structure": {"cell": {"a": 8.344, "b": 5.378, "c": 10.776, "beta": 107.48}, "sites": [["Pb", "2e", 0.0315, 0.25, 0.221], ["Pb", "2e", 0.157, 0.25, 0.6076], ["As", "2e", 0.6002, 0.25, 0.1845], ["As", "2e", 0.6037, 0.25, 0.8352], ["As", "2e", 0.7346, 0.25, 0.5831], ["O", "2e", 0.7655, 0.25, 0.7597], ["O", "2e", 0.7998, 0.25, 0.2977], ["O", "4f", 0.1185, 0.509, 0.4087], ["O", "4f", 0.4809, 0.0032, 0.7368], ["Br", "2e", 0.1919, 0.25, 0.9236]], "relaxed_in": "r²SCAN", "starting_structure": "a calculated one from the Materials Project"}, "ground_state": {"method": "r²SCAN", "program": "dft", "energy_above_hull_meV_per_atom": 0, "magnetic_order": "none"}, "notes_on_the_results": {"notes": ["The bands have a gap of 3.41 eV, against a gap of 3.70 eV without spin–orbit coupling.", "Within 0.3 eV of their bottom, the conduction bands have minima at the zone-boundary point k = (0.5, 0, −0.5) (one valley), at the zone-boundary point k = (0.5, 0, −0.5) (one valley, 0.07 eV higher), at the zone-boundary point k = (0, 0, 0.5) (one valley, 0.12 eV higher) and at the zone-boundary point k = (0.5, 0.5, −0.5) (one valley, 0.30 eV higher). Here k is in the reciprocal axes of the conventional cell. Valleys with a barrier of under 15 meV between them count as one. Where two bands cross, the interpolation can make the crossing look like a valley.", "The sums count the calculated bands' states within 1.2 eV of the band edges, with BoltzTraP2's limit on the Fermi function's argument (fd._FD_XMAX) set to 60. For the second set, our script finds the mean squared velocity at each energy in bins of 0.005 meV, on up to eight randomly shifted k-meshes.", "BoltzTraP2 interpolated the bands from 301 k-points that symmetry leaves distinct, and misses further points near the edges by about 1 meV. The crystal's lattice planes lie up to 10.3 Å apart, so each k-point near a band edge was put on a line of 12 across the zone, at right angles to those planes. As a check, the sums were repeated with lines of half as many, and with a Fourier series that is smoother from one line to the next, each time with other random shifts. That changes the given tables of Seebeck coefficients and conductivities by 1% or less, with a coefficient's size taken as at least 86 μV/K and at most 500."]}, "run_times": {"this_property": ["r²SCAN+SOC single point with band energies, 2 runs (24 atoms, 24 k-points): 52 s (bands at 33 k-points) and 2.6 min (bands at 108 k-points) on 16 vCPUs (Intel Xeon).", "r²SCAN+SOC single point with band energies, 2 runs (24 atoms, 24 k-points, bands at 97 k-points): 85 s to 2.1 min each on 16 vCPUs (Intel Xeon).", "BoltzTraP2, band interpolation and Boltzmann transport, 3 runs (24 atoms, 17 bands): from 11 s (154 irreducible k-points) to 25 s (301 irreducible k-points) on 4 vCPUs (AMD EPYC), summing to 48 s.", "BoltzTraP2, band interpolation and search for valleys (24 atoms, 17 bands, 113 irreducible k-points): 2 s on 4 vCPUs (Intel Xeon).", "Together these used 1.9 vCPU-hours."]}}